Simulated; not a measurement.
{"formula": "C5H5Br5", "space_group": "P2_1/c", "property": "Bader charges", "method": {"name": "r²SCAN+rVV10, with Bader's analysis of the density", "program": "our DFT code", "known_error": "In our tests on over 100 crystals, our DFT code's and VASP's mean charges of an element differed by 0.01 e in the median, and by about 0.3 e at most, in perchlorates, where our DFT code's match a calculation with all the electrons."}, "notes": ["A Bader charge is not an oxidation state: in a salt it's usually smaller, and in an alloy it also counts how the atoms share the space.", "Our own script averages the atoms' charges, and gives any maximum of the density on a bond between two like atoms of a non-metal or metalloid to those atoms.", "The remaining notes are on the crystal's structure and ground state.", "In a crystal of molecules, the gap in r²SCAN+rVV10 was typically 35 to 45% narrower than by G₀W₀ in our tests."], "values": {"mean_charges_e": {"C": 0.0, "H": 0.12, "Br": -0.12}, "mean_basin_volumes_Å3": {"C": 7.6, "H": 5.7, "Br": 34.8}}, "structure": {"cell": {"a": 10.562, "b": 8.35, "c": 11.104, "beta": 100.86}, "sites": [["C", "4e", 0.181, 0.0238, 0.4449], ["C", "4e", 0.1848, 0.6436, 0.892], ["C", "4e", 0.2186, 0.6093, 0.7671], ["C", "4e", 0.302, 0.0439, 0.2836], ["C", "4e", 0.301, 0.1021, 0.4147], ["H", "4e", 0.0983, 0.7145, 0.8905], ["H", "4e", 0.0936, 0.0831, 0.3971], ["H", "4e", 0.2661, 0.1339, 0.2149], ["H", "4e", 0.2615, 0.7095, 0.7272], ["H", "4e", 0.3866, 0.0632, 0.4787], ["Br", "4e", 0.0555, 0.5699, 0.6493], ["Br", "4e", 0.1697, 0.0372, 0.6172], ["Br", "4e", 0.3008, 0.1662, 0.9318], ["Br", "4e", 0.3277, 0.7292, 0.4859], ["Br", "4e", 0.4776, 0.0001, 0.2591]], "relaxed_in": "r²SCAN+rVV10", "starting_structure": "a measured one from the Crystallography Open Database"}, "ground_state": {"method": "r²SCAN+rVV10", "program": "our DFT code", "energy_above_hull_meV_per_atom": 127, "magnetic_order": "none"}, "run_times": {"this_property": ["Our DFT code, r²SCAN+rVV10 single point with Bader charges (60 atoms, 48 k-points): 44 s on 16 vCPUs (Intel Xeon)."]}}